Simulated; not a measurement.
{"property": "migration barrier of a dopant or an impurity", "host": "ZnS", "host_structure": "zinc-blende", "guest": "N", "defect": "interstitial N", "charge": -1, "unpaired_electrons": 0, "choice_of_charge": "A rough first look in r²SCAN tried the charges +3, +1, 0 and −1. This one was taken as the lowest of those over part of the gap. It needn't be the stable one at a given Fermi level.", "definition": "The highest point of the lowest path that was found on which the guest can travel without end in at least one direction, counted from the defect's lowest form (a form is a relaxed local minimum), at a fixed charge and spin. As for diffusion in equilibrium, the path needn't pass through that form, though a guest that starts there has to get out of it first. The guest may take a host atom's site while that atom stays beside it (within 3.3 Å for the lowest form, unless the path has a lower one, and about 4.7 Å on the way, or 0.3 Å more in the larger cell). It leaves out the energy to form the defect, and any trapping at others.", "method": "Plane-wave PAW DFT in our DFT code, on the host's r²SCAN lattice, with the supercell fixed and all atoms free. Forms were relaxed from many starts and joined by climbing-image elastic bands, in r²SCAN at 420 eV, in 64 sites with 2×2×2 k-points. The search then went on from its low forms and hops in 216 sites with one mean-value k-point. In all it took 123 relaxations and 80 bands in r²SCAN. r²SCAN's barrier is from single points on the deciding structures, at 520 eV with 2×2×2 k-points. HSE06's adds to each of those the change from r²SCAN to HSE06 in the 64-site cell, where both relaxed the forms and the bands. HSE06 had no search of its own. The barrier has no spin polarisation. Single points at 420 eV, with the searches' k-points, then tested the lowest form and the highest saddle against r²SCAN's triplet and, if that lay under 2.5 eV above, against a start with opposite spins. Warnings about magnetism can come from those. A charged cell has a uniform background, and no correction, which would nearly cancel in a barrier. There is no zero-point, thermal, spin–orbit or added dispersion term.", "known_errors": "Against measured barriers of interstitials, r²SCAN missed 13 in covalent semiconductors, mostly silicon, by 0.11 eV on average (at worst 0.75 too low); 5 of H, Li and He in TiO₂, SnO₂ and In₂O₃ by 0.42 eV on average (at worst 1.15 too low); and 10 loosely measured ones, most in nitrides, by 0.43 eV on average (at worst 1.15 too low). HSE06 did about as well. None was of a halogen or in HfO₂, ZrO₂ or Al₂O₃, and a measured barrier can include trapping or be along a harder direction. The search can miss a lower form or path. A second one, with other random starts and twice the effort, moved 3 of 97 barriers by over 0.1 eV. VASP, on the same structures, came within 0.02 eV of 18 r²SCAN barriers of closed-shell defects in hosts with a gap, on average, and 0.11 at worst.", "migration_barrier_eV": {"r2SCAN": 1.49, "HSE06": 1.66}, "r2SCAN_barrier_is_for_travel": "in all three dimensions", "directions": {"about": "These are r²SCAN's as relaxed, and those by extent count from form A. Directions and planes are in the conventional cell, and stand for their equivalents, which together may span more dimensions than one path does. All but the lowest had a lighter search, and so are upper bounds.", "r2SCAN_barriers_by_extent_of_travel_eV": {"in all three dimensions": 1.5}}, "path": {"about": "Structures and energies here are r²SCAN's as relaxed, before the final single points, and energies count from form A. A letter stands for all of a form's copies by symmetry, and a hop may be taken either way. Up to five of the lowest forms are listed, with those on the path. Other atoms than those named may lie well off their sites.", "forms": {"A": {"r2SCAN_energy_eV": 0.0, "is": "N 1.0 Å from a site of S. Nearest to the guest are 1 S at 1.67 Å and 2 Zn at 1.88 to 1.90 Å."}, "B": {"r2SCAN_energy_eV": 0.06, "is": "N 0.7 Å from a site of S, with a displaced S atom 1.8 Å from it. Nearest to the guest are 1 S at 1.78 Å and 3 Zn at 1.93 to 2.01 Å."}, "C": {"r2SCAN_energy_eV": 0.37, "is": "N between the sites. Nearest to the guest are 1 S at 1.64 Å and 2 Zn at 1.88 to 1.99 Å."}, "D": {"r2SCAN_energy_eV": 0.61, "is": "N on a site of S, with a displaced S atom 3.1 Å from it. Nearest to the guest are 4 Zn at 1.93 to 1.96 Å."}}, "hops": [{"hop": 1, "between": ["A", "B"], "largest_moves": "S by 1.1 Å and N by 0.8 Å", "r2SCAN_energies_along_it_eV": [0.0, 0.0, 0.05, 0.2, 0.06]}, {"hop": 2, "between": ["A", "C"], "largest_moves": "N by 1.9 Å and Zn by 1.0 Å", "r2SCAN_energies_along_it_eV": [0.0, 0.14, 0.52, 1.5, 0.88, 0.43, 0.39], "is_the_highest": true}, {"hop": 3, "between": ["A", "C"], "largest_moves": "Zn by 1.3 Å and N by 0.6 Å", "r2SCAN_energies_along_it_eV": [0.0, 0.21, 0.5, 0.47, 0.37]}], "a_sequence_of_hops_that_repeats": [1, 1, 2, 3], "at_the_highest_saddle": "Nearest to the guest are 2 Zn at 1.85 to 1.99 Å and 2 S at 2.20 to 2.27 Å."}, "r2SCAN_as_relaxed_by_sites_in_the_supercell_eV": {"64": 1.45, "216": 1.5, "64, for the larger cell's form and saddle": 1.45}, "structures": {"about": "The cells are the host's r²SCAN ones. The atoms are those within 4.5 Å of the guest, in Å from it, as r²SCAN relaxed them. The saddle needn't lie beside the lowest form.", "space_group": "F-43m (216)", "conventional_cell_ang": [[5.389, 0.0, 0.0], [0.0, 5.389, 0.0], [0.0, 0.0, 5.389]], "supercell_ang": [[0.0, -16.167, 0.0], [-16.167, 0.0, 0.0], [0.0, 0.0, -16.167]], "lowest_form": ["N 0.00 0.00 0.00", "S 1.64 -0.21 -0.22", "Zn -0.54 1.27 1.27", "Zn -0.68 -1.25 -1.25", "Zn 2.54 -1.40 1.44", "Zn 2.53 1.45 -1.41", "S -1.84 0.00 2.77", "S -1.83 2.78 -0.01", "S -1.87 -2.79 0.03", "S -1.87 0.04 -2.79", "Zn -3.10 -1.35 1.38", "Zn -3.10 1.39 -1.36", "S 0.87 -2.60 -2.61", "S 0.93 2.62 2.61", "S 0.98 -2.65 2.67", "S 0.98 2.68 -2.66", "Zn -0.39 -4.00 1.33", "Zn -0.40 -1.32 4.01", "Zn -0.39 1.34 -4.01", "Zn -0.40 4.02 -1.33", "S -4.43 0.01 0.00"], "highest_saddle": ["N 0.00 0.00 0.00", "Zn 1.85 -0.10 -0.13", "Zn -0.77 0.36 1.79", "S -0.03 1.48 -1.63", "S -0.02 -1.80 1.39", "Zn -1.24 -2.78 -0.22", "Zn -1.33 2.78 -0.27", "Zn -1.24 0.00 -2.87", "S -2.69 1.44 1.08", "S -2.57 -1.40 -1.56", "S 3.01 1.37 1.18", "S 2.95 -1.43 -1.59", "Zn -3.90 -0.03 -0.23", "Zn 1.53 2.68 2.44", "S 0.16 1.32 3.73", "Zn 1.57 -2.85 2.57", "S 0.13 4.02 1.11", "Zn 1.46 2.69 -2.89", "Zn 1.47 -2.71 -2.89", "S 0.14 -4.09 -1.58", "S 0.13 -1.36 -4.23"]}, "warnings_in_any_run_including_those_set_aside": {"cutoff_below_recommended": "The cutoff of 420 eV is below the recommended 500 eV.", "neb_end_point": "The first end point is at least 0.052 eV higher than another geometry on the same side of the energy maximum, so the barrier from this end point is underestimated.", "lost_moment": "An atom or the cell lost its initial magnetic moment."}, "run_times": ["a first look at one charge, with several r²SCAN relaxations side by side, in our DFT code (65 atoms): 699 s on 16 vCPUs (AMD EPYC).", "a stretch of the search, which is many r²SCAN relaxations and elastic bands, in our DFT code, 6 runs (65 to 217 atoms): 628 to 6,469 s each on 16 vCPUs (AMD EPYC).", "r²SCAN single point, in our DFT code, 2 runs (65 atoms): 44 to 61 s each on 16 vCPUs (AMD EPYC).", "r²SCAN single point, at the higher cutoff and on the finer mesh, in our DFT code, 4 runs (217 atoms): 283 to 378 s each on 16 vCPUs (AMD EPYC).", "relaxations in r²SCAN and then in HSE06, in our DFT code, 2 runs (65 atoms): 181 to 227 s each on 16 vCPUs (AMD EPYC).", "elastic bands in r²SCAN and then in HSE06, with their ends' relaxations, in our DFT code, 2 runs (65 atoms): 521 to 838 s each on 16 vCPUs (AMD EPYC).", "HSE06 single point, in our DFT code (65 atoms): 122 s on 16 vCPUs (AMD EPYC).", "r²SCAN single points that test a closed shell against spin-polarised states, in our DFT code (217 atoms): 763 s on 16 vCPUs (AMD EPYC).", "r²SCAN and HSE06 single points that test a closed shell against spin-polarised states, in our DFT code, 2 runs (65 atoms): 755 to 912 s each on 16 vCPUs (AMD EPYC)."]}